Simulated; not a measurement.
{"step": "MeCpH* → (MeCp)* + H*", "abbreviations": {"MeCpH": "1-methylcyclopentadiene, C6H8", "MeCp": "methylcyclopentadienyl, C6H7"}, "face": "Al₃Sc(111)", "about": "Part of a network of reactions for the thermal atomic layer deposition of Al3Sc on itself. The slab was cut from the crystal at rev-vdW-DF2's lattice (a = 4.094 Å), and is 7.3 Å thick, with its lowest 50% of atoms held and Al and Sc outermost. In rev-vdW-DF2 it had the lowest surface energy of 9 endings of 5 low-index faces that aren't polar, each in its smallest cell, at chemical potentials midway between those of the film's equilibria with its two neighbouring solids. In rev-vdW-DF2's tests of this slab with Cl, CO and an adatom, a finer k-mesh than the energies' moved an energy of adsorption by up to 0.03 eV (2.3%), a wider cell (where the site was the same) by 0.04 eV (2.8%), and more held layers by 0.11 eV (7.6%), where the percentages are of those energies' mean size.", "method": "Plane-wave PAW DFT in our DFT code. rev-vdW-DF2 made the structures and vibrations, from starts that learned potentials proposed, and r²SCAN+rVV10, optB88-vdW and RPBE are single points on those structures. optB88-vdW is close kin to rev-vdW-DF2, so their agreement shows little, and RPBE has no dispersion, so it binds large fragments too weakly. A star marks what is adsorbed. Each fragment is alone in its cell on a clean face, where a film that grows is crowded and rough. Energies are electronic, with no zero-point energy unless they say so. The slab is Al48Sc16, with its lowest 32 atoms held, in a cell of 1.16 nm² by 25 Å, with a dipole correction. Its k-mesh is 2×2 shifted for structures and 3×3 shifted for energies, which are extrapolated from a Gaussian smearing of 0.2 eV. Each energy had a search for lower electronic states. rev-vdW-DF2's also tested for a magnet, and the other methods have spin only where it found one. Wavenumbers are with the slab held still, so by the reduced mass the stretch of a bond to one of its atoms is too low, by up to about half where that atom is much the lighter. Reactants and products are each at their lowest found, and apart, from runs that aren't among those timed here. Free molecules and solids were relaxed in rev-vdW-DF2 too, in cells and meshes of their own, and each method has one cutoff for them and the slab. Atoms count as bonded within 1.22 times the sum of their covalent radii plus 0.1 Å, and hollows of different stacking aren't told apart.", "search": "The learned potential PET-MAD began 18 scans and 40 guesses with the bonds half made, and refined the lowest, which it also tried at 24 other places. Another learned potential climbed from 32 copies of the lowest tops. DFT tried 3 of the lowest paths, and a lower one may exist. Moves between sites and conformers are taken to be faster than the step. One calculator jumped between all these structures, which is the likely cause of any warning on its trajectory's energy.", "known_errors": ["Against 15 barriers of small molecules on Ru, Rh, Ir and NiAl, derived from measurements (three are those of functionals that match molecular beams, one of them RPBE), the mean absolute error was 0.41 eV (46% of the mean size) in rev-vdW-DF2, 0.50 (55%) in r²SCAN+rVV10, 0.35 (39%) in optB88-vdW and 0.16 (18%) in RPBE. On average rev-vdW-DF2 put the 7 from the gas 0.56 eV (77%) too low, the 5 splittings on the surface 0.29 eV (31%) too low and the 3 recombinations 0.28 eV (22%) too high. In rev-vdW-DF2, 29 differences between them of over 0.2 eV (0.87 on average) were 58% off, and 86% had the right sign. So rev-vdW-DF2 missed our pass mark (0.2 eV and 25%, with differences under 50% off and 85% right in sign). RPBE met it. Trends between faces are barely tested. No measured case had a halogen, a precursor or a large ligand, or was on Mo or a silicide.", "A random 162 steps were searched again on PET-MAD alone, about three times as hard and from another seed. In rev-vdW-DF2 its top was over 0.1 eV lower (about 14% of a typical barrier) in 24, and that much higher in 11. Only 10 of the lower ones were converged saddles that lead to the products, and those were at most 0.5 eV lower.", "As a test of the program alone, VASP made r²SCAN+rVV10 single points on the same structures for 1099 steps of smaller fragments without spin. Its barriers differed from our DFT code's by a mean 0.004 eV (0.6% of their mean size), and by at most 0.03."], "outcome": "The top is a saddle that was converged on DFT's forces, with a negative curvature along its mode. DFT relaxations from its two sides gave the structures before and after it. Those could stop at 0.05 eV/Å, so either may be a shelf and no true minimum.", "top_above_the_reactants_eV": {"rev-vdW-DF2": 0.28, "r²SCAN+rVV10": 0.29, "optB88-vdW": 0.34, "RPBE": 0.39, "range": "0.11 eV, 34% of their mean size (0.06 eV without RPBE)"}, "top_above_the_free_molecule_eV": {"rev-vdW-DF2": -0.97, "r²SCAN+rVV10": -1.05, "optB88-vdW": -0.9, "RPBE": 0.37, "range": "1.42 eV, 173% of their mean size (0.15 eV without RPBE)", "signs": "differ, but only by RPBE's"}, "reaction_energy_eV": {"rev-vdW-DF2": -0.81, "r²SCAN+rVV10": -0.78, "optB88-vdW": -0.82, "RPBE": -0.78, "range": "0.04 eV, 5% of their mean size (0.04 eV without RPBE)", "signs": "agree"}, "rates": {"about": "By transition-state theory, at kT/h over the highest in free energy of the top and the two sides, with no tunnelling, diffusion or count of equivalent paths. Where two fragments meet, a constant is per site, and is to be multiplied by both coverages. The adsorbate's atoms vibrate harmonically on a rigid slab, with imaginary modes and those under 50 cm⁻¹ raised to that, which understates the entropy of what is loosely bound.", "°C": [200, 300, 400], "forward": {"rev-vdW-DF2_zero_point_change_to_the_top_eV": -0.15, "rev-vdW-DF2_prefactor_over_the_top_at_300_°C_per_s": "4.7e+12", "log10_rate_constant_per_s": {"rev-vdW-DF2": [11.3, 11.6, 11.8], "r²SCAN+rVV10": [11.1, 11.5, 11.7], "optB88-vdW": [10.6, 11.0, 11.3], "RPBE": [10.1, 10.6, 11.0], "range": [1.2, 1.0, 0.8], "range_without_RPBE": [0.7, 0.6, 0.5]}}, "backward": {"rev-vdW-DF2_zero_point_change_to_the_top_eV": -0.06, "rev-vdW-DF2_prefactor_over_the_top_at_300_°C_per_s": "2.5e+12", "log10_rate_constant_per_s": {"rev-vdW-DF2": [1.4, 3.4, 4.7], "r²SCAN+rVV10": [1.6, 3.5, 4.8], "optB88-vdW": [0.5, 2.6, 4.1], "RPBE": [0.5, 2.6, 4.1], "range": [1.1, 0.9, 0.7], "range_without_RPBE": [1.1, 0.9, 0.7]}}, "from_the_gas": {"about": "Of an ideal gas that is trapped at every collision, and then either leaves or takes this step, on 15 sites a nm².", "collisions_per_site_and_s_at_10_Pa": [9000.0, 8200.0, 7600.0], "log10_chance_per_collision": {"rev-vdW-DF2": [0.0, 0.0, 0.0], "r²SCAN+rVV10": [0.0, 0.0, 0.0], "optB88-vdW": [0.0, 0.0, 0.0], "RPBE": [-8.2, -7.6, -7.1], "range": [8.2, 7.6, 7.1], "range_without_RPBE": [0.0, 0.0, 0.0]}}}, "in_rev-vdW-DF2": {"apart": {"MeCpH*": "C to 1 Sc (×2); C to 1 Al and 1 Sc (×2)", "(MeCp)*": "C to 1 Sc (×5)", "H*": "H to 2 Al and 1 Sc"}, "along_the_path": {"before": {"eV_against_the_top_on_the_structures_mesh": -0.15, "parting_C12–H13_Å": 1.15, "bonded": "C to 1 Sc (×3); C to 1 Al and 1 Sc (×2)"}, "top": {"eV_against_the_top_on_the_structures_mesh": 0.0, "parting_C12–H13_Å": 1.47, "bonded": "C to 1 Sc (×3); C to 1 Al and 1 Sc (×2); H to 1 Al and 1 Sc"}, "after": {"eV_against_the_top_on_the_structures_mesh": -0.76, "parting_C12–H13_Å": 2.51, "bonded": "C to 1 Sc (×5); H to 2 Al and 1 Sc"}}, "at_the_top": {"bonds_to_the_slab_Å": {"C5–Sc(s)": [2.56], "C6–Sc(s)": [2.53], "C8–Al(s)": [2.3], "C8–Sc(s)": [2.45], "C10–Al(s)": [2.31], "C10–Sc(s)": [2.4], "C12–Sc(s)": [2.42], "H13–Al(s)": [1.98], "H13–Sc(s)": [2.01]}, "own_bonds_Å": {"C1–C5": 1.49, "C5–C6": 1.4, "C6–C8": 1.46, "C8–C10": 1.5, "C5–C12": 1.46, "C10–C12": 1.48}, "bader_charge_e": -1.47, "bader_charges_e": {"C1": 0.03, "C5": -0.09, "C6": -0.15, "C8": -0.49, "C10": -0.49, "C12": -0.11}, "work_function_eV": {"clean": 4.43, "with_it": 3.66}, "d_band_centre_of_the_bonded_atoms_when_clean_eV": 1.95, "largest_move_of_a_slab_atom_Å": 0.43, "wavenumbers_cm-1": "892i 80 97 126 156 171 225 311 337 356 535 566 599 690 728 789 812 851 907 915 937 977 1004 1018 1074 1159 1187 1220 1268 1323 1358 1364 1420 1427 1482 2918 2967 3006 3012 3018 3039 3097", "structure_Å": "C1 0.00 0.00 3.31; H2 -0.72 0.70 2.87; H3 1.00 0.44 3.21; H4 -0.24 -0.08 4.39; C5 -0.07 -1.35 2.68; C6 1.00 -2.20 2.37; H7 2.04 -1.95 2.56; C8 0.52 -3.49 1.92; H9 1.01 -4.39 2.31; C10 -0.97 -3.42 1.94; H11 -1.53 -4.25 2.40; C12 -1.32 -2.04 2.37; H13 -1.91 -1.38 1.21; H14 -2.23 -1.83 2.94; Sc(s) -0.27 -1.94 0.20; Al(s) 1.34 -4.34 -0.05; Al(s) -1.82 -4.34 0.00; Al(s) -3.24 -1.78 -0.19"}}, "notes": ["No barrier was sought between the gas and its adsorbed state."], "run_times": ["a search for a fragment's poses with the learned potential PET-MAD (78 atoms): 850 s on 16 vCPUs (AMD EPYC).", "a search for a step's saddles with the learned potential PET-MAD (78 atoms): 1,150 s on 16 vCPUs (AMD EPYC).", "rev-vdW-DF2 search for a saddle and its ends in our DFT code, with the learned potential PET-MAD choosing the steps, 2 runs (78 atoms): 350 to 659 s each on 16 vCPUs (AMD EPYC).", "rev-vdW-DF2 relaxation of a slab in our DFT code (64 atoms): 17 s on 16 vCPUs (AMD EPYC).", "rev-vdW-DF2 single point on a slab in our DFT code, with a search for lower electronic states, 3 runs (64 to 78 atoms): 14 to 199 s each on 16 vCPUs (AMD EPYC).", "r²SCAN+rVV10 single point on a slab in our DFT code, with a search for lower electronic states, 2 runs (64 to 78 atoms): 59 to 116 s each on 16 vCPUs (AMD EPYC).", "optB88-vdW single point on a slab in our DFT code, with a search for lower electronic states, 2 runs (64 to 78 atoms): 23 to 55 s each on 16 vCPUs (AMD EPYC).", "RPBE single point on a slab in our DFT code, with a search for lower electronic states, 2 runs (64 to 78 atoms): 12 to 28 s each on 16 vCPUs (AMD EPYC, Intel Xeon).", "searches for saddles and their ends with a learned potential, and not DFT (78 atoms): 25 s on one shared H100.", "rev-vdW-DF2 force constants of an adsorbate by finite differences in our DFT code, 3 runs (78 atoms): 355 to 379 s each on 16 vCPUs (AMD EPYC)."]}